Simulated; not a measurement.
{"series": "Wet etching by HF, with 3 further water molecules: Si–SiH₃, with OH or SiH₃ on the centre", "what_changes": "the number of SiH₃ groups on the centre", "about": "These values are gathered from the members' own records, and the series may have further members that aren't given here. A pair of members is compared in the methods that have both. The methods disagree on it if two put it in opposite orders, each by more than any stated margin, and it's otherwise too close to tell if one is within that margin. Signs are counted likewise. A percentage is null where the mean size is within the margin. Agreement between methods doesn't show that they're right.", "quantities": [{"quantity": "the free-energy barrier at 25 °C, in kJ/mol, as the largest rise from the separate reactants, their complex or an intermediate", "methods_and_checks": ["Each cluster is a free molecule, whose name gives the bond that breaks after a dash, or as atoms 1 and 2 of its SMILES, and one step's rate isn't a film's etch rate. The functionals' values are def2-TZVPD single points by PySCF 2.15.1, in SMD water unless another continuum is named, on B3LYP-D4's structures, which a learned potential proposed, and with B3LYP-D4's vibrations. Any CCSD(T) is Psi4 1.11's DLPNO, with MP2's correction to the basis limit and ωB97M-V's solvation. The separate reactants are the cluster alone, and the etchant with its waters, each at 1 mol/L but for water, which is pure. Every method's barrier is along the path whose top is the lowest found by ωB97M-V, though it may start from a minimum beside that path, and every method's highest free energy is on that same path, which needn't be the lowest by the other methods. These calculations missed their check against measurements. ωB97M-V's barriers are 13 kJ/mol (17%) off on average for molecules in water, and order 49 of 53 clearly different pairs rightly, but its differences are about as far off as the measured ones are large. Against films' etch rates it's 27 kJ/mol (30%) off for Si, Ge and their compounds, and 44 (54%) too low for metals' oxides. It orders only 24 of 35 clear pairs of films rightly, and wrongly makes nitride faster than silica in dilute HF, and Ge slower than Si in H₂O₂."], "members": [{"member": "Si(OH)₃–SiH₃", "note": "Associative.", "ωB97M-V": 71.5, "PBE0-D3(BJ)": 73.0, "r²SCAN-D4": 67.6, "LC-ωPBE-D3(BJ)": 91.0, "CCSD(T)": 82.6, "ωB97M-V in C-PCM": 79.7}, {"member": "Si(SiH₃)(OH)₂–SiH₃", "note": "Associative.", "ωB97M-V": 70.8, "PBE0-D3(BJ)": 73.2, "r²SCAN-D4": 69.5, "LC-ωPBE-D3(BJ)": 91.0, "CCSD(T)": 82.8, "ωB97M-V in C-PCM": 81.0}, {"member": "Si(SiH₃)₂(OH)–SiH₃", "note": "Associative.", "ωB97M-V": 93.2, "PBE0-D3(BJ)": 97.1, "r²SCAN-D4": 93.0, "LC-ωPBE-D3(BJ)": 110.1, "CCSD(T)": 105.8, "ωB97M-V in C-PCM": 105.5}, {"member": "Si(SiH₃)₃–SiH₃", "note": "Associative.", "ωB97M-V": 142.1, "PBE0-D3(BJ)": 147.4, "r²SCAN-D4": 146.5, "LC-ωPBE-D3(BJ)": 156.8, "ωB97M-V in C-PCM": 158.4}], "agreement": {"margin": 4.0, "all methods": {"on_each_member's_sign": {"agree": 4, "disagree": 0}, "on_each_pair's_order": {"agree": 5, "disagree": 0, "too_close_to_tell": 1}}, "PBE0-D3(BJ) against ωB97M-V": {"on_each_member's_sign": {"agree": 4, "disagree": 0}, "on_each_pair's_order": {"agree": 5, "disagree": 0, "too_close_to_tell": 1}, "mean_difference": 3.28, "mean_absolute_difference_as_percent_of_the_mean_size": 3.5, "mean_absolute_difference_in_changes_between_members_as_percent_of_their_mean_size": 5.5}, "r²SCAN-D4 against ωB97M-V": {"on_each_member's_sign": {"agree": 4, "disagree": 0}, "on_each_pair's_order": {"agree": 5, "disagree": 0, "too_close_to_tell": 1}, "mean_difference": -0.25, "mean_absolute_difference_as_percent_of_the_mean_size": 2.6, "mean_absolute_difference_in_changes_between_members_as_percent_of_their_mean_size": 11.0}, "LC-ωPBE-D3(BJ) against ωB97M-V": {"on_each_member's_sign": {"agree": 4, "disagree": 0}, "on_each_pair's_order": {"agree": 5, "disagree": 0, "too_close_to_tell": 1}, "mean_difference": 17.8, "mean_absolute_difference_as_percent_of_the_mean_size": 18.9, "mean_absolute_difference_in_changes_between_members_as_percent_of_their_mean_size": 8.1}, "ωB97M-V in C-PCM against ωB97M-V": {"on_each_member's_sign": {"agree": 4, "disagree": 0}, "on_each_pair's_order": {"agree": 5, "disagree": 0, "too_close_to_tell": 1}, "mean_difference": 11.8, "mean_absolute_difference_as_percent_of_the_mean_size": 12.4, "mean_absolute_difference_in_changes_between_members_as_percent_of_their_mean_size": 11.2}, "CCSD(T) against ωB97M-V": {"on_each_member's_sign": {"agree": 3, "disagree": 0}, "on_each_pair's_order": {"agree": 2, "disagree": 0, "too_close_to_tell": 1}, "mean_difference": 11.9, "mean_absolute_difference_as_percent_of_the_mean_size": 15.2, "mean_absolute_difference_in_changes_between_members_as_percent_of_their_mean_size": 6.7}}}, {"quantity": "the path's highest free energy above the separate reactants at 25 °C, in kJ/mol", "methods_and_checks": ["Each cluster is a free molecule, whose name gives the bond that breaks after a dash, or as atoms 1 and 2 of its SMILES, and one step's rate isn't a film's etch rate. The functionals' values are def2-TZVPD single points by PySCF 2.15.1, in SMD water unless another continuum is named, on B3LYP-D4's structures, which a learned potential proposed, and with B3LYP-D4's vibrations. Any CCSD(T) is Psi4 1.11's DLPNO, with MP2's correction to the basis limit and ωB97M-V's solvation. The separate reactants are the cluster alone, and the etchant with its waters, each at 1 mol/L but for water, which is pure. Every method's barrier is along the path whose top is the lowest found by ωB97M-V, though it may start from a minimum beside that path, and every method's highest free energy is on that same path, which needn't be the lowest by the other methods. These calculations missed their check against measurements. ωB97M-V's barriers are 13 kJ/mol (17%) off on average for molecules in water, and order 49 of 53 clearly different pairs rightly, but its differences are about as far off as the measured ones are large. Against films' etch rates it's 27 kJ/mol (30%) off for Si, Ge and their compounds, and 44 (54%) too low for metals' oxides. It orders only 24 of 35 clear pairs of films rightly, and wrongly makes nitride faster than silica in dilute HF, and Ge slower than Si in H₂O₂."], "members": [{"member": "Si(OH)₃–SiH₃", "ωB97M-V": 71.5, "PBE0-D3(BJ)": 73.0, "r²SCAN-D4": 67.6, "LC-ωPBE-D3(BJ)": 91.0, "CCSD(T)": 82.6, "ωB97M-V in C-PCM": 79.7}, {"member": "Si(SiH₃)(OH)₂–SiH₃", "ωB97M-V": 70.8, "PBE0-D3(BJ)": 73.2, "r²SCAN-D4": 69.5, "LC-ωPBE-D3(BJ)": 91.0, "CCSD(T)": 82.8, "ωB97M-V in C-PCM": 81.0}, {"member": "Si(SiH₃)₂(OH)–SiH₃", "ωB97M-V": 93.2, "PBE0-D3(BJ)": 97.1, "r²SCAN-D4": 93.0, "LC-ωPBE-D3(BJ)": 110.1, "CCSD(T)": 105.8, "ωB97M-V in C-PCM": 105.5}, {"member": "Si(SiH₃)₃–SiH₃", "ωB97M-V": 142.1, "PBE0-D3(BJ)": 147.4, "r²SCAN-D4": 146.5, "LC-ωPBE-D3(BJ)": 156.8, "ωB97M-V in C-PCM": 158.4}], "agreement": {"margin": 4.0, "all methods": {"on_each_member's_sign": {"agree": 4, "disagree": 0}, "on_each_pair's_order": {"agree": 5, "disagree": 0, "too_close_to_tell": 1}}, "PBE0-D3(BJ) against ωB97M-V": {"on_each_member's_sign": {"agree": 4, "disagree": 0}, "on_each_pair's_order": {"agree": 5, "disagree": 0, "too_close_to_tell": 1}, "mean_difference": 3.28, "mean_absolute_difference_as_percent_of_the_mean_size": 3.5, "mean_absolute_difference_in_changes_between_members_as_percent_of_their_mean_size": 5.5}, "r²SCAN-D4 against ωB97M-V": {"on_each_member's_sign": {"agree": 4, "disagree": 0}, "on_each_pair's_order": {"agree": 5, "disagree": 0, "too_close_to_tell": 1}, "mean_difference": -0.25, "mean_absolute_difference_as_percent_of_the_mean_size": 2.6, "mean_absolute_difference_in_changes_between_members_as_percent_of_their_mean_size": 11.0}, "LC-ωPBE-D3(BJ) against ωB97M-V": {"on_each_member's_sign": {"agree": 4, "disagree": 0}, "on_each_pair's_order": {"agree": 5, "disagree": 0, "too_close_to_tell": 1}, "mean_difference": 17.8, "mean_absolute_difference_as_percent_of_the_mean_size": 18.9, "mean_absolute_difference_in_changes_between_members_as_percent_of_their_mean_size": 8.1}, "ωB97M-V in C-PCM against ωB97M-V": {"on_each_member's_sign": {"agree": 4, "disagree": 0}, "on_each_pair's_order": {"agree": 5, "disagree": 0, "too_close_to_tell": 1}, "mean_difference": 11.8, "mean_absolute_difference_as_percent_of_the_mean_size": 12.4, "mean_absolute_difference_in_changes_between_members_as_percent_of_their_mean_size": 11.2}, "CCSD(T) against ωB97M-V": {"on_each_member's_sign": {"agree": 3, "disagree": 0}, "on_each_pair's_order": {"agree": 2, "disagree": 0, "too_close_to_tell": 1}, "mean_difference": 11.9, "mean_absolute_difference_as_percent_of_the_mean_size": 15.2, "mean_absolute_difference_in_changes_between_members_as_percent_of_their_mean_size": 6.7}}}, {"quantity": "the free energy of the whole reaction with the neutral reagent, between separate molecules with no explicit water at 25 °C, in kJ/mol", "methods_and_checks": ["Each cluster is a free molecule, whose name gives the bond that breaks after a dash, or as atoms 1 and 2 of its SMILES, and one step's rate isn't a film's etch rate. The functionals' values are def2-TZVPD single points by PySCF 2.15.1, in SMD water unless another continuum is named, on B3LYP-D4's structures, which a learned potential proposed, and with B3LYP-D4's vibrations. Any CCSD(T) is Psi4 1.11's DLPNO, with MP2's correction to the basis limit and ωB97M-V's solvation. The separate reactants are the cluster alone, and the etchant with its waters, each at 1 mol/L but for water, which is pure.", "Against eight measured equilibria, ωB97M-V's net reactions are 28 kJ/mol (109%) too favourable for the four in which HF replaces a borate's OH, and 6 (47%) off on average for the rest.", "Against the NBS tables (Wagman et al., J. Phys. Chem. Ref. Data 11, Suppl. 2, 1982), ωB97M-V in SMD hydrates a lone HF 14 kJ/mol (43%) too weakly, and a water 4 kJ/mol (16%) too strongly, which by itself makes the side with HF too high."], "members": [{"member": "Si(OH)₃–SiH₃", "ωB97M-V": -163.8, "PBE0-D3(BJ)": -142.8, "r²SCAN-D4": -160.7, "LC-ωPBE-D3(BJ)": -148.9, "CCSD(T)": -160.9, "ωB97M-V in C-PCM": -165.5}, {"member": "Si(SiH₃)(OH)₂–SiH₃", "ωB97M-V": -163.4, "PBE0-D3(BJ)": -140.1, "r²SCAN-D4": -158.7, "LC-ωPBE-D3(BJ)": -147.7, "CCSD(T)": -158.3, "ωB97M-V in C-PCM": -165.0}, {"member": "Si(SiH₃)₂(OH)–SiH₃", "ωB97M-V": -133.3, "PBE0-D3(BJ)": -108.3, "r²SCAN-D4": -126.1, "LC-ωPBE-D3(BJ)": -116.9, "CCSD(T)": -126.3, "ωB97M-V in C-PCM": -134.7}, {"member": "Si(SiH₃)₃–SiH₃", "ωB97M-V": -78.7, "PBE0-D3(BJ)": -54.5, "r²SCAN-D4": -71.6, "LC-ωPBE-D3(BJ)": -61.7, "CCSD(T)": -69.8, "ωB97M-V in C-PCM": -79.9}], "agreement": {"margin": 4.0, "all methods": {"on_each_member's_sign": {"agree": 4, "disagree": 0}, "on_each_pair's_order": {"agree": 5, "disagree": 0, "too_close_to_tell": 1}}, "PBE0-D3(BJ) against ωB97M-V": {"on_each_member's_sign": {"agree": 4, "disagree": 0}, "on_each_pair's_order": {"agree": 5, "disagree": 0, "too_close_to_tell": 1}, "mean_difference": 23.4, "mean_absolute_difference_as_percent_of_the_mean_size": 17.3, "mean_absolute_difference_in_changes_between_members_as_percent_of_their_mean_size": 4.5}, "r²SCAN-D4 against ωB97M-V": {"on_each_member's_sign": {"agree": 4, "disagree": 0}, "on_each_pair's_order": {"agree": 5, "disagree": 0, "too_close_to_tell": 1}, "mean_difference": 5.53, "mean_absolute_difference_as_percent_of_the_mean_size": 4.1, "mean_absolute_difference_in_changes_between_members_as_percent_of_their_mean_size": 5.2}, "LC-ωPBE-D3(BJ) against ωB97M-V": {"on_each_member's_sign": {"agree": 4, "disagree": 0}, "on_each_pair's_order": {"agree": 5, "disagree": 0, "too_close_to_tell": 1}, "mean_difference": 16.0, "mean_absolute_difference_as_percent_of_the_mean_size": 11.9, "mean_absolute_difference_in_changes_between_members_as_percent_of_their_mean_size": 2.5}, "CCSD(T) against ωB97M-V": {"on_each_member's_sign": {"agree": 4, "disagree": 0}, "on_each_pair's_order": {"agree": 5, "disagree": 0, "too_close_to_tell": 1}, "mean_difference": 5.98, "mean_absolute_difference_as_percent_of_the_mean_size": 4.4, "mean_absolute_difference_in_changes_between_members_as_percent_of_their_mean_size": 7.0}, "ωB97M-V in C-PCM against ωB97M-V": {"on_each_member's_sign": {"agree": 4, "disagree": 0}, "on_each_pair's_order": {"agree": 5, "disagree": 0, "too_close_to_tell": 1}, "mean_difference": -1.47, "mean_absolute_difference_as_percent_of_the_mean_size": 1.1, "mean_absolute_difference_in_changes_between_members_as_percent_of_their_mean_size": 0.6}}}]}